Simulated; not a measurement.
{"fragment": "Ir(Me-amd)(CO)2", "formula": "IrC6H9N2O2", "covered_by": "O*, 12 in the cell, or 7.4 a nm²", "abbreviations": {"Me-amd": "N,N'-dimethylacetamidinate, C4H9N2"}, "face": "Ir(111)", "about": "Part of a network of reactions for the thermal atomic layer deposition of Ir on itself. The slab was cut from the crystal at rev-vdW-DF2's lattice (a = 3.859 Å), and is 11.1 Å thick, with its lowest 67% of atoms held. In rev-vdW-DF2's tests of this slab with Cl, CO and an adatom, a finer k-mesh than the energies' moved an energy of adsorption by up to 0.02 eV (1.0%), a wider cell (where the site was the same) by 0.05 eV (2.3%), and more held layers by 0.06 eV (2.9%), where the percentages are of those energies' mean size.", "method": "Plane-wave PAW DFT in our DFT code. rev-vdW-DF2 made the structures and vibrations, from starts that learned potentials proposed, and r²SCAN+rVV10, optB88-vdW and RPBE are single points on those structures. optB88-vdW is close kin to rev-vdW-DF2, so their agreement shows little. RPBE has no dispersion, so it binds large fragments too weakly, to the slab and to each other. A star marks what is adsorbed. Energies are electronic, with no zero-point energy unless they say so. PET-MAD ran with D3 dispersion. The slab is Ir150, with its lowest 100 atoms held, in a cell of 1.61 nm² by 30 Å, with a dipole correction. Its k-mesh is 2×2 shifted for structures and 3×3 shifted for energies, which are extrapolated from a Gaussian smearing of 0.2 eV. Each energy had a search for lower electronic states. rev-vdW-DF2's also tested for a magnet, and the other methods have spin only where it found one. In a bond or a structure the slab's atoms are marked (s) and the layer's (l), and z is from the slab's highest atom under the layer alone. Atoms count as bonded within 1.22 times the sum of their covalent radii plus 0.1 Å, and hollows of different stacking aren't told apart. Wavenumbers are with the slab held still, so by the reduced mass the stretch of a bond to one of its atoms is too low, by up to about half where that atom is much the lighter. The layer is held still too, so the stretch of a heavy atom's bond to one of its light atoms can be several times too low. The layer's copies are spectators, and whatever the equation names is added to them. Every structure has that same count, which stay whole on the slab but are arranged anew, and its energy is taken against the layer alone, as its own search arranged it, which needn't be the lowest way. What is added can squeeze the spectators into the rest of a small cell, which can cost more than on a wide face at this coverage. Only a metal atom that is added, bare or in a complex, may bond to spectators, and not if one of its ligands is their like. Any other bond to one counts as another species, and so as another step. Whether such a layer would form, or last at a process's temperature, isn't tested here.", "the_layer_alone_in_rev-vdW-DF2": {"copies_by_their_bonds": {"O to 3 Ir": 12}}, "known_errors": ["Against 9 binding energies of H, O and small molecules on Ru, Rh and Ir, derived from measurements, the mean absolute error was 0.33 eV (29% of the mean size) in rev-vdW-DF2, 0.49 (43%) in r²SCAN+rVV10, 0.33 (29%) in optB88-vdW and 0.29 (25%) in RPBE. In rev-vdW-DF2, all of them were too strong. RPBE's error is mostly that of NH₃ and two alkanes, which it binds too weakly or not at all. In rev-vdW-DF2, 7 differences between them of over 0.2 eV (0.61 on average) were 25% off, and 100% had the right sign. So rev-vdW-DF2 missed our pass mark (0.2 eV and 25%, with differences under 50% off and 85% right in sign). Trends between faces are barely tested. No measured case had a halogen, a precursor or a large ligand, or was on Mo or a compound.", "In all 26 whole reactions that were checked against tabulated enthalpies (of metal halides, carbonyls and RuO₄), all four methods put the way from the gaseous precursor to the film too far uphill, by a mean 1.6 to 1.9 eV a molecule (47% to 57% of the mean size). Their spread doesn't show this error, and how it's shared among the steps is unknown.", "That check is of clean faces. Among spectators only two values were checked, water's binding among O on Ru and CO's barrier to burning among O on Rh (with 0.44 of a layer, against the measured 0.5), and the mean absolute error was 0.18 eV (20% of the mean size) in rev-vdW-DF2, 0.33 (37%) in r²SCAN+rVV10, 0.18 (21%) in optB88-vdW and 0.27 (30%) in RPBE. These are too few for a pass.", "A lower arrangement may exist. A fragment that is no step's reactant has seldom had such a start.", "Of 161 random states and tops on covered faces, a search twice as long from another seed found one lower by over 0.1 eV for 29 (18%), by 1.12 eV at most, and only a higher one for 25. It found one for 1 of the 2 that had none.", "In 14 random cases with no spin in the narrower cells, VASP's r²SCAN+rVV10 gave the saddles' heights over their two ends within 0.008 eV of this program's on average (1.0% of their mean size), and 0.04 eV at worst."], "search": "The learned potential PET-MAD relaxed 56 starts, and then 32 changes to the lowest. The starts brought the free molecule down onto the layer or into a hole in it, or took its poses from the clean face, so a lower form may lie behind a barrier. Another learned potential relaxed the lowest again. DFT relaxed 5 of the proposed structures.", "reaction": "Ir(Me-amd)(CO)2(g) → Ir(Me-amd)(CO)2*", "its_energy_eV": {"covered": {"rev-vdW-DF2": -2.26, "r²SCAN+rVV10": -3.0, "optB88-vdW": -2.25, "signs": "differ, but only by RPBE's"}, "clean": {"rev-vdW-DF2": -3.39, "r²SCAN+rVV10": -3.96, "optB88-vdW": -3.36, "RPBE": -1.46}}, "rise_from_the_clean_face_eV": {"rev-vdW-DF2": 1.12, "r²SCAN+rVV10": 0.96, "optB88-vdW": 1.1, "signs": "agree"}, "entrance": "PET-MAD pressed the molecule through the layer onto the slab and lifted it off in several ways, and DFT relaxed only the highest point of the lowest one or two, with the height of its centre held and springs that keep its bonds from stretching far, which can raise it. A point whose layer then moved by over 0.8 Å is passed over, so the easiest way in may be lower. It lay 3.4 Å from the slab, and at -1.25 eV against the free molecule in rev-vdW-DF2. So no clear barrier over the gas was seen, but the potential may hide one further in. In rev-vdW-DF2 it takes 0.6 eV/Å to hold it there, so it's on a steep slope, and the top lies elsewhere.", "in_rev-vdW-DF2": {"bonded": "Ir to 1 Ir; N to 1 Ir (×2); C to 1 Ir", "bonded_on_the_clean_face": "Ir to 3 Ir; C to 1 Ir (×2)", "bonds_to_the_slab_Å": {"Ir1–Ir(s)": [2.78], "N6–Ir(s)": [2.12], "C7–Ir(s)": [2.17], "N12–Ir(s)": [2.12]}, "own_bonds_Å": {"Ir1–N6": 2.09, "C2–N6": 1.48, "N6–C7": 1.5, "C7–C8": 1.51, "Ir1–N12": 2.09, "C7–N12": 1.5, "N12–C13": 1.48, "Ir1–C17": 1.88, "C17–O18": 1.15, "Ir1–C19": 1.88, "C19–O20": 1.15}, "bader_charge_e": 0.02, "bader_charges_e": {"Ir1": 0.73, "C2": 0.3, "N6": -0.94, "C7": 0.43, "C8": 0.02, "N12": -0.94, "C13": 0.3, "C17": 0.97, "O18": -1.08, "C19": 0.97, "O20": -1.08}, "work_function_eV": {"the_layer_alone": 6.26, "with_it": 5.3}, "wavenumbers_cm-1": "40 61 67 82 95 102 116 122 198 234 237 265 292 297 308 335 347 354 415 448 476 496 502 510 530 541 577 581 648 719 782 1003 1012 1068 1090 1093 1105 1108 1124 1178 1353 1389 1394 1415 1418 1430 1431 1442 1448 2006 2048 2916 2935 2936 2999 3002 3011 3032 3033 3041", "to_the_nearest_spectators_Å": ["H14–O(l) 2.51", "H4–O(l) 2.53", "H16–O(l) 2.80"], "structure_Å": "Ir1 0.00 0.00 2.47; C2 2.90 0.98 2.84; H3 2.79 0.68 3.90; H4 3.95 0.90 2.55; H5 2.58 2.02 2.73; N6 2.03 0.13 2.00; C7 2.32 -1.34 1.96; C8 3.22 -1.87 3.05; H9 3.33 -2.96 2.96; H10 4.22 -1.42 2.95; H11 2.83 -1.64 4.05; N12 0.90 -1.83 1.99; C13 0.59 -3.00 2.84; H14 1.19 -3.87 2.55; H15 0.79 -2.75 3.89; H16 -0.47 -3.24 2.72; C17 -0.38 1.73 3.10; O18 -0.57 2.75 3.60; C19 -1.70 -0.53 3.09; O20 -2.68 -0.86 3.57; Ir(s) -0.85 0.51 -0.12; Ir(s) 1.86 0.59 -0.07; Ir(s) 3.11 -1.79 -0.01; Ir(s) 0.43 -1.90 -0.08; O(l) 3.08 -4.93 1.28; O(l) 5.81 -0.24 1.26; O(l) -2.17 -4.90 1.24"}, "run_times": ["a search for a fragment's layers with the learned potential PET-MAD (179 atoms): 2,130 s on 16 vCPUs (AMD EPYC).", "anneals by molecular dynamics, and relaxations with a learned potential, and not DFT (162 atoms): 146 s on one shared H100.", "relaxations with a learned potential, and not DFT, 2 runs (162 to 182 atoms): 1 to 2 s each on one shared H100.", "rev-vdW-DF2 relaxation of a slab in our DFT code, 9 runs (162 to 182 atoms): 179 to 2,846 s each on 16 vCPUs (AMD EPYC, Intel Xeon).", "a run of our DFT code that needed more memory, 4 runs (162 to 182 atoms): 199 to 470 s each on 16 vCPUs (AMD EPYC, Intel Xeon).", "rev-vdW-DF2 single point on a slab in our DFT code, with a search for lower electronic states, 4 runs (162 to 182 atoms): 805 to 1,369 s each on 32 vCPUs (AMD EPYC, Intel Xeon).", "a search for a fragment's poses with the learned potential PET-MAD (170 atoms): 3,272 s on 16 vCPUs (AMD EPYC).", "a search for a fragment's poses among spectators with the learned potential PET-MAD (182 atoms): 1,852 s on 16 vCPUs (Intel Xeon).", "r²SCAN+rVV10 single point on a slab in our DFT code, with a search for lower electronic states, 3 runs (162 to 182 atoms): 582 to 1,002 s each on 16 vCPUs (AMD EPYC).", "optB88-vdW single point on a slab in our DFT code, with a search for lower electronic states, 3 runs (162 to 182 atoms): 283 to 315 s each on 16 vCPUs (AMD EPYC).", "RPBE single point on a slab in our DFT code, with a search for lower electronic states, 3 runs (162 to 182 atoms): 204 to 352 s each on 16 vCPUs (Intel Xeon).", "rev-vdW-DF2 single point on a slab in our DFT code, with a search for lower electronic states (162 atoms): 308 s on 16 vCPUs (Intel Xeon).", "rev-vdW-DF2 force constants of an adsorbate by finite differences in our DFT code, 4 runs (182 atoms): 1,955 to 6,311 s each on 16 vCPUs (AMD EPYC, Intel Xeon).", "rev-vdW-DF2 relaxation with a molecule's height held in our DFT code, with the learned potential PET-MAD choosing the steps (182 atoms): 2,343 s on 16 vCPUs (Intel Xeon)."]}